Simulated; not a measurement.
{"formula": "SrBiO2F", "space_group": "P2_1/m", "property": "lattice thermal conductivity", "of": {"temperature_K": 300}, "method": {"name": "the phonons' Boltzmann equation with three-phonon, four-phonon and isotope scattering, and wave-like tunnelling between branches, on forces from r²SCAN", "program": "The DFT code, phono3py 4.13 and FourPhonon 1.3, with our own scripts for the force constants", "known_error": "In our test of r²SCAN near 300 K on 44 crystals that are bonded in three dimensions, it lay typically 13% above single crystals' measured values and 50% above polycrystals', and one in ten was off by a factor of 2."}, "notes": ["The crystal is taken as perfectly ordered, and any mixing of its elements on one kind of site, as in a solid solution, would usually lower the conductivity, and greatly if their masses differ widely.", "The conductivity is a mean over directions, for the perfect lattice as it is at 0 K, whether or not that survives to this temperature.", "The force constants were fitted to the forces in 142 randomly displaced supercells, with Born charges found by perturbation theory with r²SCAN.", "The strongest bonds set the cubic forces' share, which says little of a loosely held atom.", "The carriers' medians are weighted by the heat that each mode carries, and that of the free path needn't be the product of the other two. These medians follow whichever modes still carry the heat, so more scattering can raise them.", "The carriers' speed along a direction is only its part that way, and the figures that name no direction are of the mean.", "Branches are counted from the lowest at each wavevector.", "The phonons' mesh has 945 wavevectors, and a listed mode's share of the heat is that of all its equivalent wavevectors together. The modes nearest Γ also stand for the longer waves that the mesh misses, so their shares, and those of the lowest frequencies, depend on the mesh.", "Tunnelling between branches is in the conductivity, and is left out of the shares of the heat and of the medians.", "Wavevectors q are in the reciprocal axes of the conventional cell.", "The vibrations are calculated without spin–orbit coupling, which can shift them with such heavy atoms.", "The remaining notes are on the crystal's structure and ground state.", "With spin–orbit coupling a gap in r²SCAN is usually too narrow, so it needn't be nearer the real one than the gap without."], "values": {"conductivity_W_per_m_K": 3.0, "conductivity_by_axis_W_per_m_K": {"a": 2.2, "b": 4.7, "c": 2.8}, "principal_conductivities_W_per_m_K": [1.3, 3.0, 4.7], "isotopically_pure_conductivity_W_per_m_K": 3.0, "conductivity_in_100_nm_grains_W_per_m_K": 2.2, "conductivity_by_axis_within_one_100_nm_grain_W_per_m_K": {"a": 1.6, "b": 3.6, "c": 1.8}, "frequency_below_which_heat_is_carried_in_100_nm_grains_cm-1": {"50%": 54, "90%": 334}, "percent_of_heat_by_the_lowest_three_branches_in_100_nm_grains": 57, "lattice_thermal_diffusivity_mm2_per_s": 1.6, "isochoric_heat_capacity_MJ_per_m3_K": 1.9, "heat_carriers": {"median_free_path_nm": 17, "median_speed_km_per_s": 2.0, "median_lifetime_ps": 10, "percent_of_heat_capacity_that_carries_half_the_heat": 1.7}, "heat_carriers_along_the_best_direction": {"median_speed_km_per_s": 1.8, "median_lifetime_ps": 6.2, "percent_of_heat_capacity_that_carries_half_the_heat": 2.0}, "heat_carriers_along_the_worst_direction": {"median_speed_km_per_s": 1.2, "median_lifetime_ps": 16, "percent_of_heat_capacity_that_carries_half_the_heat": 0.53}, "frequency_below_which_heat_is_carried_cm-1": {"50%": 39, "90%": 206}, "percent_of_heat_by_frequency_cm-1": {"0 to 50": 60, "50 to 100": 20, "100 to 150": 8, "150 to 200": 2, "200 to 250": 1, "250 to 300": 1, "300 to 350": 1, "350 to 400": 2, "over 400": 5}, "percent_of_heat_by_branch": {"1": 19, "2": 30, "3": 20, "4": 4, "5": 4, "6": 2, "7 to 30": 21}, "modes_that_carry_the_most_heat": [{"branch": 2, "at": "q = (0, 1/15, 0)", "equivalent_wavevectors": 2, "frequency_cm-1": 13, "speed_km_per_s": 2.4, "lifetime_ps": 270, "percent_of_heat": 4.2}, {"branch": 2, "at": "q = (1/9, 0, −1/9)", "equivalent_wavevectors": 2, "frequency_cm-1": 14, "speed_km_per_s": 2.3, "lifetime_ps": 140, "percent_of_heat": 2.2}, {"branch": 3, "at": "q = (0, 1/15, 0)", "equivalent_wavevectors": 2, "frequency_cm-1": 23, "speed_km_per_s": 4.0, "lifetime_ps": 47, "percent_of_heat": 2.1}, {"branch": 2, "at": "q = (0, 0, 1/7)", "equivalent_wavevectors": 2, "frequency_cm-1": 14, "speed_km_per_s": 2.2, "lifetime_ps": 120, "percent_of_heat": 1.9}, {"branch": 3, "at": "q = (1/9, 0, −1/9)", "equivalent_wavevectors": 2, "frequency_cm-1": 19, "speed_km_per_s": 3.0, "lifetime_ps": 64, "percent_of_heat": 1.8}, {"branch": 1, "at": "q = (1/9, 0, 2/63)", "equivalent_wavevectors": 2, "frequency_cm-1": 12, "speed_km_per_s": 2.6, "lifetime_ps": 70, "percent_of_heat": 1.6}, {"branch": 1, "at": "q = (1/9, 0, −1/9)", "equivalent_wavevectors": 2, "frequency_cm-1": 11, "speed_km_per_s": 1.9, "lifetime_ps": 140, "percent_of_heat": 1.5}, {"branch": 3, "at": "q = (1/9, 1/15, −1/9)", "equivalent_wavevectors": 4, "frequency_cm-1": 30, "speed_km_per_s": 3.4, "lifetime_ps": 25, "percent_of_heat": 1.5}], "heat_capacity_weighted_anharmonic_linewidth_percent_of_frequency": 3.9, "cubic_forces_at_classical_thermal_displacements_percent_of_harmonic": 18, "four_phonon_percent_of_heat_carrying_phonons_scattering": 9, "tunnelling_percent_of_conductivity": 8}, "structure": {"cell": {"a": 6.468, "b": 4.128, "c": 8.059, "beta": 118.51}, "sites": [["Sr", "2e", 0.2168, 0.25, 0.4605], ["Bi", "2e", 0.203, 0.25, 0.9613], ["O", "2e", 0.0338, 0.25, 0.672], ["O", "2e", 0.9486, 0.25, 0.0691], ["F", "2e", 0.5304, 0.25, 0.3745]], "relaxed_in": "r²SCAN", "starting_structure": "a calculated one from the Open Quantum Materials Database"}, "ground_state": {"method": "r²SCAN", "program": "dft", "energy_above_hull_meV_per_atom": 43, "magnetic_order": "none"}, "notes_on_the_results": {"notes": ["The direction of the lowest principal value lies 17° from the normal to b and c.", "The conductivity would be 10% higher without four-phonon scattering, and 2% lower in the relaxation-time approximation.", "Our own correction for the longest sound waves, which phono3py's mesh samples poorly, gives 11% of the conductivity.", "The grains' walls are taken to scatter every phonon. The conductivity in grains includes 0.23 W/(m K) of tunnelling, which was calculated again with the walls' scattering added to the modes' widths. The values by axis within one grain include tunnelling.", "Tunnelling isn't calculated again for the mean values without four-phonon scattering and with one isotope of each element, but is held at 0.23 W/(m K).", "By the fitted force constants, the lowest optical mode at Γ is 55 cm⁻¹, moving the atoms mostly along a, with 47% of its kinetic energy on Sr, 31% on Bi and 12% on O; and the lowest mode of the waves that double the cell, at q = (0, 0, 1/2), is 26 cm⁻¹, with 55% of its kinetic energy on Sr, 23% on Bi, 11% on F and 10% on O. Under 40 cm⁻¹ the fit can be off by tens of cm⁻¹, and can hide a weak instability. A mode can be low because its atoms are heavy, so these shares needn't show which atom is held most loosely.", "A separate calculation of its harmonic spectrum, by frozen waves, found no imaginary mode at its own wavevectors.", "The remaining notes are on the crystal's structure and ground state.", "Without spin–orbit coupling, a wide gap in r²SCAN of an oxide of Bi is typically within about 10% of the measured edge of absorption."]}, "run_times": {"this_property": ["Drawing of randomly displaced supercells: 1 s on 4 vCPUs (Intel Xeon).", "r²SCAN single point, 122 runs: from 9 s (30 atoms, 4 k-points) to 30 s (40 atoms, 2×2×2 k-mesh) on 4 vCPUs, summing to 37 min.", "r²SCAN single point, 24 runs: from 7 s (50 atoms, 6 k-points) to 23 s (50 atoms, 2×2×2 k-mesh) on 16 vCPUs, summing to 4.3 min.", "r²SCAN DFPT permittivity and Born charges with their ground state (10 atoms, 48 k-points, further k-points of its own for the field's response): 12 s on 16 vCPUs (Intel Xeon).", "phono3py and FourPhonon, phonon Boltzmann transport with three-phonon scattering and randomly sampled four-phonon processes, after a fit of force constants to given forces (10 atoms, 945 three-phonon q-points): 5.5 min on 16 vCPUs (Intel Xeon).", "Together these used 5.1 vCPU-hours."]}}